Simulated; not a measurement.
{"material": "amorphous Fe₄₅Co₂₈B₁₅Zr₁₂", "nominal_atomic_percent": {"B": 15.0, "Co": 28.0, "Fe": 45.0, "Zr": 12.0}, "how_its_cells_were_made": "The learned potential PET-OMat-S 1.0 cooled 4 melts of about 100 atoms (starting temperature 2900 to 3300 K) at 81 to 91 K/ps, with its pressure corrected to DFT's, to 45% of their starting temperature, and then to 300 K in a few ps. VASP, in r²SCAN at one k-point, with collinear spin from a ferromagnetic start, then relaxed each glass's atoms and volume at 0 K. So fast a quench leaves more disorder than a real glass has, and the composition may really crystallise or unmix.", "cell": "Number 3 of 4. One cell's values scatter about the glass's.", "atoms_in_the_cell": {"B": 15, "Co": 27, "Fe": 44, "Zr": 12}, "structure": {"method": "A learned potential's quench, relaxed in r²SCAN by VASP.", "cubic_cell_side_angstrom": 10.542, "positions_angstrom": {"B": [[9.07, 6.71, 9.12], [7.71, 8.66, 0.67], [2.72, 9.2, 2.23], [9.04, 3.75, 4.32], [7.86, 8.98, 7.22], [5.67, 5.06, 3.55], [5.05, 10.35, 0.75], [4.31, 6.87, 7.51], [6.87, 5.47, 6.68], [10.46, 1.17, 2.72], [8.37, 10.09, 8.52], [0.87, 6.75, 0.78], [2.27, 3.81, 1.83], [8.97, 6.65, 4.17], [6.75, 10.15, 7.92]], "Co": [[1.45, 5.59, 2.19], [4.49, 7.09, 3.98], [1.85, 1.97, 2.41], [1.52, 4.51, 6.27], [3.6, 9.62, 4.17], [4.94, 9.0, 8.27], [10.0, 3.29, 9.64], [5.0, 2.17, 5.44], [6.13, 8.67, 4.13], [7.2, 1.67, 5.75], [8.89, 10.07, 10.38], [4.03, 4.77, 8.37], [9.42, 1.51, 0.8], [5.86, 6.6, 2.25], [8.12, 4.73, 8.57], [5.92, 3.76, 9.81], [8.29, 6.87, 7.35], [1.59, 9.18, 5.74], [6.13, 4.06, 1.83], [8.04, 5.08, 3.08], [10.52, 5.14, 4.24], [8.74, 0.25, 6.64], [1.5, 7.78, 9.8], [1.38, 10.24, 3.36], [8.62, 5.32, 5.68], [6.78, 6.41, 4.62], [1.0, 8.28, 1.95]], "Fe": [[5.5, 1.25, 7.57], [3.71, 7.17, 9.37], [3.44, 9.27, 0.1], [6.13, 3.63, 7.38], [6.11, 7.57, 6.57], [10.19, 8.42, 4.0], [9.45, 9.89, 2.25], [8.33, 8.23, 5.4], [2.86, 1.37, 4.5], [10.1, 5.51, 10.39], [3.79, 5.15, 2.54], [1.54, 2.47, 0.12], [4.84, 5.55, 0.29], [5.61, 8.06, 0.2], [9.71, 7.94, 0.2], [2.53, 9.29, 8.23], [6.84, 3.89, 4.96], [10.46, 5.53, 8.0], [6.04, 10.01, 5.99], [9.86, 6.57, 2.28], [0.29, 2.46, 4.42], [4.57, 2.9, 3.24], [6.45, 10.19, 9.92], [6.86, 10.12, 1.86], [10.17, 0.19, 4.79], [3.64, 0.61, 1.95], [10.53, 6.83, 5.93], [3.94, 3.12, 0.86], [10.14, 1.03, 8.91], [1.4, 3.22, 8.32], [2.11, 6.79, 7.33], [4.76, 8.88, 2.28], [7.56, 8.21, 9.15], [8.0, 3.5, 0.5], [5.45, 0.58, 3.75], [5.97, 6.18, 8.59], [2.15, 3.93, 4.03], [3.2, 7.2, 1.34], [3.42, 2.84, 6.97], [5.88, 1.75, 0.94], [3.83, 8.24, 6.06], [3.71, 0.17, 6.51], [7.88, 7.92, 2.71], [7.89, 10.19, 4.21]], "Zr": [[10.31, 3.68, 2.03], [7.93, 2.02, 3.01], [7.6, 1.85, 8.98], [1.09, 10.42, 0.46], [7.58, 6.07, 0.44], [2.15, 5.01, 10.12], [2.04, 7.05, 4.19], [4.37, 5.16, 5.69], [10.3, 8.72, 7.95], [3.67, 1.24, 9.41], [1.25, 1.06, 6.83], [9.42, 3.13, 6.67]]}}, "density": {"method": "The volume that VASP's r²SCAN gave after the learned potential's quench.", "known_error": "Against 31 measured amorphous metals it was 3% high on average, and its root-mean-square error in a change was 9%.", "g_per_cm3": 7.52}}